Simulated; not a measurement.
{"formula": "NaCuPaSe4", "space_group": "P2_1/m", "property": "relaxed structure and formation energy", "method": {"name": "r²SCAN", "program": "dft", "known_error": "On compounds of Pa to Cm in our tests, with or without rVV10, it missed over 50 measured formation enthalpies by 0.07 to 0.08 eV per atom and 147 volumes by 2.2% on average. Its competing phases and elements may have used any of our builds. Put on one zero, their energies agreed within 0.13 meV per atom in nine of ten, but about one magnetic run in fifty ended in another state."}, "notes": ["The values with spin–orbit coupling rest on a further run, with no atom moved. All the others leave it out. With Pa to Cm we haven't tested the coupling's effect on the formation energy against measurement, and it can differ much between functionals and between programs.", "The hull is built from a list of measured and predicted phases of these elements, in the same method. Most of those were relaxed by a learned potential and then loosely by DFT, which in a few left the potential's cell as it was.", "In our tests the cohesive energies of 22 transition metals missed by 0.4 eV per atom on average, and a compound carries its elements' errors in proportion.", "In our tests the cohesive energies of Th to Cm missed by up to 1 eV per atom.", "The states at the Fermi level are averaged over about 0.1 eV.", "A label such as Se1 counts that element's sites, in the structure's order.", "The formation energy is relative to bcc Na, fcc Cu, tetragonal Pa and trigonal Se.", "Our list of phases has no other structure of this formula, so none was compared.", "Few compounds of Pa have been made, so a missing competing phase is likelier than usual.", "Protactinium has no stable isotope, so this crystal is radioactive."], "values": {"formation_energy_eV_per_atom": -1.139, "energy_above_hull_meV_per_atom": 21, "cohesive_energy_eV_per_atom": 4.2, "band_gap_eV": 0.0, "states_at_fermi_level_per_eV_per_atom": 0.12, "unenhanced_sommerfeld_coefficient_mJ_per_K2_per_mol_of_atoms": 0.29, "density_g_per_cm3": 6.22, "volume_Å3_per_atom": 24.15, "magnetic_order": "none", "formation_energy_with_spin_orbit_eV_per_atom": -1.148, "band_gap_with_spin_orbit_eV": 0.0, "states_at_fermi_level_with_spin_orbit_per_eV_per_atom": 0.15, "dimensions_of_bonding": 3, "is_polar": false, "nearest_neighbours_Å": {"Cu–Se": 2.35, "Pa–Se": 2.74, "Na–Se": 2.97}, "neighbours": {"Na": "6 Se at 2.97 to 3.24 Å", "Cu": "4 Se (1 at 2.35, 1 at 2.37 and 2 at 2.39 Å) and 1 Pa at 3.16 Å [CuSe₄, with angles of 78, 105, 118 and 122°]", "Pa": "8 Se at 2.74 to 3.09 Å and 1 Cu at 3.16 Å", "Se1": "1 Cu at 2.37 Å, 3 Pa (1 at 2.85 and 2 at 3.09 Å) and 1 Na at 3.07 Å", "Se2": "1 Cu at 2.35 Å, 1 Pa at 2.74 Å and 3 Na (1 at 2.97 and 2 at 3.04 Å)", "Se3": "1 Cu at 2.39 Å, 1 Se at 2.78 Å, 2 Pa at 2.93 and 2.97 Å and 1 Na at 3.24 Å"}, "shortest_distances_of_other_pairs_Å": {"Na–Cu": 3.89}, "lowest_mixture_of_other_formulas": [{"formula": "Na3PaSe4", "space_group": "P2/c", "share_of_atoms": 0.381, "formation_energy_eV_per_atom": -1.55, "structure_is_by_analogy": true}, {"formula": "CuPaSe3", "space_group": "Cmcm", "share_of_atoms": 0.238, "formation_energy_eV_per_atom": -1.132, "structure_is_from": "Alexandria"}, {"formula": "CuSe", "space_group": "P-3m1", "share_of_atoms": 0.191, "formation_energy_eV_per_atom": -0.203, "structure_is_from": "our own calculations"}, {"formula": "PaSe3", "space_group": "P2_1/m", "share_of_atoms": 0.191, "formation_energy_eV_per_atom": -1.369, "structure_is_by_analogy": true}], "energy_above_that_mixture_meV_per_atom": 21}, "structure": {"cell": {"a": 7, "b": 5.78, "c": 9.152, "beta": 114.08}, "sites": [["Na", "2e", 0.2438, 0.25, 0.0459], ["Cu", "2e", 0.4275, 0.25, 0.6834], ["Pa", "2e", 0.7906, 0.25, 0.5622], ["Se", "2e", 0.345, 0.25, 0.4056], ["Se", "2e", 0.7825, 0.25, 0.8595], ["Se", "4f", 0.1809, 0.5098, 0.7154]], "relaxed_in": "r²SCAN", "before_relaxation": {"source": "a calculated one from the Alexandria database", "space_group": "P2_1/m", "cell": {"a": 7.072, "b": 5.727, "c": 9.242, "beta": 112.09}, "sites": [["Na", "2e", 0.2246, 0.25, 0.0399], ["Cu", "2e", 0.4237, 0.25, 0.6827], ["Pa", "2e", 0.7844, 0.25, 0.5599], ["Se", "2e", 0.3477, 0.25, 0.4078], ["Se", "2e", 0.7698, 0.25, 0.8558], ["Se", "4f", 0.1671, 0.5088, 0.7107]]}}, "notes_on_the_results": {"notes": ["DFT reaches this structure both by itself and after a learned potential has taken the relaxation's first steps. No distortion of lower symmetry was looked for, except any that an order of spins or orbitals brings, so the crystal may be unstable against one.", "Through its 6 Se, Na shares a face with 1 Pa, edges with 2 Na, 1 Cu and 2 Pa, and corners with 2 Na (Na–Se–Na 143°), 4 Cu and 3 Pa. Through its 4 Se, Cu shares edges with 1 Na and 4 Pa, and corners with 4 Na. Through its 8 Se, Pa shares a face with 1 Na, edges with 2 Na, 4 Cu and 4 Pa, and corners with 3 Na and 2 Pa.", "No lower state came from starting with parallel spins.", "Its electrons could fill whole bands, but these overlap the next by at least 1.30 eV."]}, "run_times": {"relaxation_and_ground_state": ["The learned potential PET-MAD, first guess at the structure, which DFT may not use (14 atoms): 21 s on 4 vCPUs (AMD EPYC).", "r²SCAN single point, 3 runs (14 atoms): from 32 s to 39 s (both of those: 36 k-points, spin-polarised) on 4 vCPUs (Intel Xeon), summing to 1.7 min.", "r²SCAN single point, 3 runs (14 atoms): from 20 s (100 k-points, spin-polarised, light settings) to 31 s (270 k-points) on 16 vCPUs (Intel Xeon), summing to 76 s.", "r²SCAN relaxation, 2 runs (14 atoms): 18 s (48 k-points, 7 steps) and 55 s (120 k-points, 10 steps) on 16 vCPUs (Intel Xeon).", "r²SCAN single point with band energies (14 atoms, 144 k-points, bands at 213 k-points): 38 s on 16 vCPUs (AMD EPYC).", "r²SCAN single point with density of states (14 atoms, 64 k-points, 512-point k-mesh for the density of states): 31 s on 16 vCPUs (Intel Xeon).", "r²SCAN+SOC single point with density of states (14 atoms, 64 k-points, 512-point k-mesh for the density of states): 2.1 min on 16 vCPUs (Intel Xeon).", "Together these used 1.7 vCPU-hours."]}}